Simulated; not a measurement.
{"formula": "Sc3Hf2TiN6", "space_group": "C2/m", "property": "electric field gradients and quadrupole couplings", "method": {"name": "r²SCAN", "program": "dft", "known_error": "In our tests on 74 crystals, 83 quadrupole couplings of various elements lay typically 10% from the measured ones, and within 25% four times in five, though small ones can be far off."}, "notes": ["The gradients are for atoms at rest. Vzz is the tensor's principal value of largest size. A coupling is the size of eQVzz/h, for the isotope's tabulated quadrupole moment Q (Stone, IAEA, INDC(NDS)-0833, 2021). A site's number counts its element's sites in the structure's order.", "Spin–orbit coupling is left out, which can move the gradients at and beside Hf. In our tests it moved some heavy elements' by next to nothing, and Bi's in Bi₂Se₃ by over half."], "caution": "Some of these results are doubtful; see the notes after them.", "values": {"sites": {"Sc1": {"Vzz_1e21_V_per_m2": -0.7, "asymmetry": 0.17, "Vzz_axis": "towards a neighbouring N", "isotope": "45Sc", "quadrupole_coupling_size_MHz": 3.73, "highest_NQR_line_MHz": 0.797}, "Sc2": {"Vzz_1e21_V_per_m2": 0.37, "asymmetry": 0.04, "Vzz_axis": "towards a neighbouring N", "isotope": "45Sc", "quadrupole_coupling_size_MHz": 1.95, "highest_NQR_line_MHz": 0.418}, "Hf": {"Vzz_1e21_V_per_m2": 1.33, "asymmetry": 0.39, "isotope": "177Hf", "quadrupole_coupling_size_MHz": 109, "highest_NQR_line_MHz": 22.9}, "Ti": {"Vzz_1e21_V_per_m2": -0.64, "asymmetry": 0.75, "isotope": "49Ti", "quadrupole_coupling_size_MHz": 3.83, "highest_NQR_line_MHz": 0.772}, "N1": {"Vzz_1e21_V_per_m2": 1.24, "asymmetry": 0.04, "isotope": "14N", "quadrupole_coupling_size_MHz": 0.612, "highest_NQR_line_MHz": 0.465}, "N2": {"Vzz_1e21_V_per_m2": 0.04}, "N3": {"Vzz_1e21_V_per_m2": -1.15, "asymmetry": 0.09, "isotope": "14N", "quadrupole_coupling_size_MHz": 0.57, "highest_NQR_line_MHz": 0.441}}}, "structure": {"cell": {"a": 13.788, "b": 3.154, "c": 6.317, "beta": 103.55}, "sites": [["Sc", "2a", 0, 0, 0], ["Sc", "4i", 0.3362, 0, 0.6649], ["Hf", "4i", 0.3365, 0, 0.173], ["Ti", "2c", 0, 0, 0.5], ["N", "4i", 0.1643, 0, 0.5844], ["N", "4i", 0.1676, 0, 0.0794], ["N", "4i", 0.4993, 0, 0.2564]], "relaxed_in": "r²SCAN", "starting_structure": "a calculated one from the Alexandria database"}, "ground_state": {"method": "r²SCAN", "program": "dft", "energy_above_hull_meV_per_atom": 18, "magnetic_order": "none"}, "notes_on_the_results": {"notes": ["At Sc2, a coarser mesh of k-points changes the gradient by 6%.", "At Hf, Ti, N1, N2 and N3, a coarser mesh of k-points may change the gradient by up to a quarter, or by 0.04 × 10²¹ V/m² where it is small.", "At N2 the asymmetry comes out as 0.70, and 14N's coupling and highest NQR line as 0.018 and 0.016 MHz. Only Vzz is given as a value, and it shows only that the gradient is near zero, since in a metal so small a one may be mostly the k-mesh's noise."]}, "run_times": {"this_property": ["r²SCAN single point with electric field gradients, 2 runs (12 atoms): 17 s (756 k-points) and 22 s (1,440 k-points) on 16 vCPUs (AMD EPYC)."]}}